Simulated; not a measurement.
{"formula": "Al(IO3)3", "space_group": "P6_3", "property": "piezoelectric response", "method": {"name": "r²SCAN, from the Berry phases and stresses of strained cells, the Born charges and the vibrations at Γ, at 0 K", "program": "dft", "known_error": "In our tests of r²SCAN on three crystals like wurtzite, d₃₃ was 2 to 20% from the measured one, and a soft crystal's coefficients, or those whose electrons' and atoms' parts largely cancel, can be much further off."}, "notes": ["The coefficients are the independent ones of one domain, in Voigt's notation, with x along a and y in the plane of a and b. e is for a held strain, and d for a free crystal. Both change sign in the inverted crystal.", "The values leave out spin–orbit coupling.", "The remaining notes are on the crystal's structure and ground state.", "The gap in r²SCAN is typically 20 to 30% too narrow, by our tests."], "structure": {"cell": {"a": 9.018, "c": 5.25}, "sites": [["Al", "2b", "1/3", "2/3", 0], ["I", "6c", 0.0226, 0.3355, 0.6416], ["O", "6c", 0.0423, 0.2161, 0.8982], ["O", "6c", 0.132, 0.5498, 0.7941], ["O", "6c", 0.1935, 0.7103, 0.2218]], "relaxed_in": "r²SCAN", "starting_structure": "a calculated one from the Materials Project"}, "values": {"largest_longitudinal_e_C_per_m2": 1.46, "largest_longitudinal_d_pC_per_N": 35.9, "largest_shear_d_pC_per_N": 35.0, "size_of_hydrostatic_d_pC_per_N": 32.1, "largest_longitudinal_g_mV_m_per_N": 359, "largest_thickness_coupling_k2_percent": 41.8, "largest_shear_thickness_coupling_k2_percent": 31.5, "largest_clamped_film_e31f_C_per_m2": 0.13, "largest_harvesting_figure_GPa": 0.17, "e_C_per_m2": {"e14": -0.04, "e15": 0.96, "e31": 0.9, "e33": 1.26}, "d_pC_per_N": {"d14": -1.4, "d15": 35.0, "d31": -1.9, "d33": 35.9}, "elastic_constants_GPa": {"C11": 92.0, "C12": 20.4, "C13": 30.9, "C33": 38.5, "C44": 27.5}}, "ground_state": {"method": "r²SCAN", "program": "dft", "energy_above_hull_meV_per_atom": 0, "magnetic_order": "none"}, "notes_on_the_results": {"notes": ["The longitudinal e is largest in size along any direction 39° from c, at +1.46 C/m². Of that, +0.03 comes from the electrons with the atoms held, and +1.43 from the atoms' shifts.", "A plate's most nearly longitudinal thickness vibration has a coupling k² of up to 41.8%, with the plate's normal along c. Along it, the static permittivity with the cell held is 6.5, and the stiffness against stretching is 38 GPa. A shear thickness vibration's k² is up to 31.5%, with the normal along any direction normal to c. Its motion is along (x, y, z) = (0.00, 0.00, 1.00) if the normal lies along x, with an e of 0.96 C/m² in size and a stiffness at zero field of 27.5 GPa. The static permittivity along that normal is 8.3.", "In a film that its substrate holds in the plane, the transverse coefficient e₃₁,f, which is the charge on its faces for a stretch in the plane, is up to 0.13 C/m² in size, with the film's normal along any direction 31° from c. With that normal, e₃₁,f is −0.13 C/m² for a stretch along (x, y, z) = (−0.31, 0.93, 0.18) if the normal lies between x and z, against −0.09 for one across that. Of the −0.13, +0.35 comes from the electrons with the atoms held, and −0.48 from the atoms' shifts. The harvesting figure e₃₁,f²/ε is up to 0.17 GPa, with the normal along any direction 30° from c, where the film's relative permittivity is 11.4.", "In size, the largest longitudinal d is 35.9 pC/N, along c. The largest voltage coefficient g of a plate with electrodes on its faces, which is d over the free crystal's permittivity, both along its normal, is 359 mV m/N, along c. The largest shear coefficient of any cut is 35.0 pC/N in size, with the field along any direction normal to c, and the shear in a plane that contains the field. The hydrostatic coefficient, which is the polarisation that an equal pressure on all sides gives, is 32.1 pC/N in size. The least principal strain coefficient for a field along the polar axis is too unsure to count as a result, since a small error in the forces would change it by more than a quarter. The smaller entries of d are as uncertain, though the largest is firm.", "Those oversensitive figures came out as follows: the least principal strain coefficient −1.9 pC/N.", "The remaining notes are on the crystal's structure and ground state.", "An estimate puts this formula's other structure higher. It rests on a stored DFT result in the DFT code's r²SCAN+rVV10, shifted by a fit to the scale of the DFT code's r²SCAN. Only the shift depends on a structure that a learned potential relaxed."]}, "run_times": {"this_property": ["r²SCAN DFPT Γ-point phonons, permittivity and Born charges with their ground state (26 atoms, 45 k-points, further k-points of its own for the field's response): 66 s on 16 vCPUs (AMD EPYC).", "r²SCAN single point with Berry-phase polarisation, 3 runs (26 atoms, 45 k-points): 50 to 63 s each on 4 vCPUs, summing to 2.8 min.", "r²SCAN single point with Berry-phase polarisation, 2 runs (26 atoms, 45 k-points): 38 to 42 s each on 16 vCPUs (AMD EPYC).", "Together these used 50 vCPU-minutes."]}}